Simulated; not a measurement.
{"material": "P4/nmm LaOCl(001) on Fm-3m NbN(100)", "what": "A dielectric film's permittivity, and the inverse capacitance of its ideal interface, calculated in r²SCAN+rVV10", "check_against_measurements": "The interface capacitance from this method failed its check against measurements, so it is only an ideal, abrupt interface's and shouldn't be taken for a real device's. On six measured capacitors it did worse than guessing, being about 60 m²/F too low for two of amorphous Al₂O₃, for which sapphire stood in, and from 7 too low to 9 too high for the others. The permittivities were far better than guessing, but also missed the bars that were set beforehand: the static one through a few crystals with soft modes, and the electronic one narrowly.", "cell": {"method": "Both lattices are from r²SCAN+rVV10 in VASP, and the electrode is strained to fit the film. This is the pair's smallest fit, whose faces needn't be those that would grow. The learned potential PET-MAD, with D3's dispersion, relaxed 32 placings and chose the endings and how the two lie. r²SCAN+rVV10 in our DFT code then relaxed the stack to 0.01 eV/Å, within any symmetry that it nearly had, and with the electrode's last 3 Å held where that potential left it. The DFT runs have no spin. It wasn't searched for unstable modes, and nothing tests whether the two would react.", "film": {"bulk_lattice_lengths_A": [4.099, 4.099, 6.889], "atoms": 150, "thickness_between_outer_atoms_A": 32.9, "plane_at_the_interface_before_relaxing": "5 Cl"}, "electrode": {"bulk_lattice_lengths_A": [4.404, 4.404, 4.404], "atoms": 80, "thickness_between_outer_atoms_A": 9.0, "plane_at_the_interface_before_relaxing": "8 Nb and 8 N", "strain_in_the_plane": "+4.1% and +4.1%"}, "shortest_distance_across": "2.83 Å, from the electrode's Nb to the film's Cl"}, "with_frozen_ions": {"method": "r²SCAN+rVV10, with electrons and then holes drawn in by a charged sheet over the film. The ions are frozen.", "program": "our DFT code", "no_value": "The gate changed the filling of the film's own levels by more than our limit, which is 2% of the added carriers, with both electrons and holes. That says nothing of a real stack's leakage, since this functional's gaps are too narrow and the levels may belong to the film's cut faces."}, "bulk_crystal": {"method": "The dielectric response of the film's bulk crystal in r²SCAN+rVV10, along the film's normal, at 0 K and in a fixed cell", "program": "our DFT code", "known_error": "Against measurements, the electronic value was 5% too high on average (41 crystals). The static one was a median of 5% off (43), but up to 60% too high where a mode is soft, and over three times too high in rutile.", "pressure_at_this_lattice_GPa": 0.2, "static_permittivity": 10.5, "electronic_permittivity": 3.95}, "structure": {"about": "As relaxed above. The first 150 atoms are the film's.", "cell_in_the_plane_A": [[4.099, 8.198], [-8.198, 4.099]], "symbols": "Cl La O O La Cl Cl La O O La Cl Cl La O O La Cl Cl La O O La Cl Cl La O O La Cl Cl La O O La Cl Cl La O O La Cl Cl La O O La Cl Cl La O O La Cl Cl La O O La Cl Cl La O O La Cl Cl La O O La Cl Cl La O O La Cl Cl La O O La Cl Cl La O O La Cl Cl La O O La Cl Cl La O O La Cl Cl La O O La Cl Cl La O O La Cl Cl La O O La Cl Cl La O O La Cl Cl La O O La Cl Cl La O O La Cl Cl La O O La Cl Cl La O O La Cl Nb N Nb N Nb N Nb N Nb N Nb N Nb N Nb N Nb N Nb N Nb N Nb N Nb N Nb N Nb N Nb N Nb N Nb N Nb N Nb N Nb N Nb N Nb N Nb N Nb N Nb N Nb N Nb N Nb N Nb N Nb N Nb N Nb N Nb N Nb N Nb N Nb N Nb N Nb N Nb N", "positions_A": "-2.07 4.11 50.27; -4.12 6.16 48.87; -4.12 4.11 47.66; -2.07 6.16 47.66; -2.07 4.11 46.44; -4.12 6.16 45.11; -2.07 4.11 43.30; -4.12 6.16 41.97; -4.12 4.11 40.75; -2.07 6.16 40.75; -2.07 4.11 39.54; -4.12 6.16 38.21; -2.07 4.11 36.40; -4.12 6.16 35.07; -4.12 4.11 33.85; -2.07 6.16 33.85; -2.07 4.11 32.64; -4.12 6.16 31.30; -2.07 4.11 29.49; -4.12 6.16 28.16; -4.12 4.11 26.95; -2.08 6.16 26.95; -2.08 4.11 25.74; -4.12 6.16 24.40; -2.09 4.11 22.59; -4.12 6.17 21.25; -4.13 4.12 20.01; -2.08 6.16 20.04; -2.05 4.09 18.83; -4.16 6.30 17.47; -2.07 8.21 50.27; -4.12 10.26 48.87; -4.12 8.21 47.66; -2.07 10.26 47.66; -2.07 8.21 46.44; -4.12 10.26 45.11; -2.07 8.21 43.30; -4.12 10.26 41.97; -4.12 8.21 40.75; -2.07 10.26 40.75; -2.07 8.21 39.54; -4.12 10.26 38.21; -2.07 8.21 36.40; -4.12 10.26 35.07; -4.12 8.21 33.85; -2.07 10.26 33.85; -2.07 8.21 32.64; -4.12 10.26 31.30; -2.07 8.21 29.49; -4.12 10.26 28.16; -4.12 8.21 26.95; -2.07 10.26 26.95; -2.08 8.21 25.74; -4.12 10.27 24.40; -2.08 8.22 22.58; -4.12 10.26 21.25; -4.12 8.23 20.04; -2.08 10.27 19.99; -2.08 8.19 18.83; -4.38 10.40 17.47; -6.17 4.11 50.27; -0.02 2.06 48.87; -8.22 4.11 47.66; -6.17 6.16 47.66; -6.17 4.11 46.44; -0.02 2.06 45.11; -6.17 4.11 43.30; -0.02 2.06 41.97; -0.02 0.01 40.75; -6.17 6.16 40.75; -6.17 4.11 39.54; -0.02 2.06 38.21; -6.17 4.11 36.40; -0.02 2.06 35.07; -0.02 0.01 33.85; -6.17 6.16 33.85; -6.17 4.11 32.64; -0.02 2.06 31.30; -6.17 4.11 29.49; -0.02 2.06 28.16; -0.02 0.01 26.95; -6.17 6.16 26.95; -6.17 4.11 25.74; -0.02 2.06 24.40; -6.16 4.10 22.58; -0.02 2.06 21.29; -8.21 4.13 20.05; -6.17 6.16 20.05; -6.18 4.14 18.82; 0.14 2.11 17.41; 2.03 4.11 50.27; -0.02 6.16 48.87; -0.02 4.11 47.66; 2.03 6.16 47.66; -6.17 8.21 46.44; -0.02 6.16 45.11; 2.03 4.11 43.30; -0.02 6.16 41.97; -0.02 4.11 40.75; 2.03 6.16 40.75; 2.03 4.11 39.54; -0.02 6.16 38.21; 2.03 4.11 36.40; -0.02 6.16 35.07; -0.02 4.11 33.85; 2.03 6.16 33.85; 2.03 4.11 32.64; -0.02 6.16 31.30; 2.02 4.11 29.49; -0.03 6.16 28.16; -0.03 4.11 26.95; 2.02 6.16 26.95; 2.03 4.11 25.74; -0.03 6.16 24.40; 2.03 4.11 22.60; -0.04 6.15 21.28; -0.03 4.10 20.06; 2.00 6.16 20.07; 2.01 4.13 18.83; -0.12 5.98 17.42; 2.03 8.21 50.27; -4.12 2.06 48.87; -0.02 8.21 47.66; -2.07 2.06 47.66; 2.03 8.21 46.44; -4.12 2.06 45.11; 2.03 8.21 43.30; -4.12 2.06 41.97; -0.02 8.21 40.75; -2.07 2.06 40.75; 2.03 8.21 39.54; -4.12 2.06 38.21; 2.03 8.21 36.40; -4.12 2.06 35.07; -0.02 8.21 33.85; -2.07 2.06 33.85; 2.03 8.21 32.64; -4.12 2.06 31.30; 2.02 8.21 29.49; -4.12 2.06 28.17; -0.03 8.21 26.95; -2.08 2.06 26.95; 2.02 8.21 25.74; -4.13 2.06 24.39; 2.02 8.21 22.59; -0.03 10.26 21.23; -0.04 8.18 20.06; -2.05 2.06 20.07; 2.02 8.21 18.87; 0.15 10.14 17.57; -3.50 4.41 6.26; -1.45 3.39 6.00; -1.45 3.39 8.17; -3.50 4.42 8.31; -3.62 4.60 10.48; -1.46 3.39 10.46; -1.27 3.43 12.69; -3.41 4.25 12.56; -3.38 4.50 14.57; -1.55 3.33 14.97; -1.45 8.51 6.26; 0.60 7.49 6.00; 0.60 7.49 8.17; -1.45 8.52 8.31; -1.23 8.52 10.47; 0.65 7.34 10.35; 0.52 7.72 12.52; -1.63 8.47 12.55; -1.50 8.64 14.55; 0.55 7.69 14.74; -2.48 1.34 6.26; -0.42 0.31 6.00; -0.42 0.31 8.17; -2.47 1.34 8.31; 1.53 9.41 10.48; -0.45 0.53 10.34; 3.76 8.31 12.49; -2.29 1.39 12.59; 1.36 9.62 14.59; -0.34 0.18 14.73; 0.60 2.36 6.26; -5.55 5.44 6.00; -5.55 5.44 8.17; 0.60 2.37 8.31; 0.62 2.55 10.50; -5.70 5.39 10.34; -5.33 5.49 12.50; 0.68 2.21 12.60; 0.43 2.52 14.63; -5.43 5.45 14.70; -0.43 5.44 6.26; 1.63 4.41 6.00; 1.63 4.41 8.17; -0.42 5.44 8.31; -0.27 5.26 10.52; 1.81 4.52 10.36; 1.42 4.36 12.53; -0.51 5.61 12.60; -0.56 5.33 14.63; 1.48 4.37 14.79; 2.65 6.46 6.26; -3.50 9.54 6.00; -3.50 9.54 8.17; 2.65 6.47 8.31; 2.78 6.59 10.49; -3.49 9.51 10.44; -3.58 9.69 12.64; 2.47 6.43 12.61; 2.95 6.44 14.62; -3.50 9.39 14.87; -6.58 3.39 6.26; -4.52 2.36 6.00; -4.52 2.36 8.17; -6.57 3.39 8.31; -2.72 11.59 10.47; -4.52 2.39 10.40; -0.35 10.39 12.58; -6.39 3.43 12.54; -6.59 3.19 14.55; -4.56 2.45 14.79; -4.53 7.48 6.26; -2.47 6.46 6.00; -2.47 6.46 8.17; -4.52 7.49 8.31; -4.55 7.33 10.48; -2.45 6.47 10.43; -2.65 6.43 12.65; -4.60 7.66 12.59; -4.35 7.27 14.60; -2.38 6.52 14.88"}, "run_times": ["structure search with the learned potential PET-MAD and D3 (230 atoms): 469 s on 16 vCPUs (AMD EPYC).", "r²SCAN+rVV10 relaxation of the stack in our DFT code (230 atoms): 1,286 s on 32 vCPUs (AMD EPYC).", "r²SCAN+rVV10 gating of the stack with frozen ions in our DFT code, 2 runs (230 atoms): 1,152 to 1,546 s each on 60 vCPUs (Intel Xeon).", "r²SCAN+rVV10 dielectric response of the bulk crystal in our DFT code (6 atoms): 34 s on 16 vCPUs (AMD EPYC)."]}